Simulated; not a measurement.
{"formula": "Na2BeSiS4", "space_group": "I-4", "property": "effective masses", "method": {"name": "r²SCAN without spin–orbit coupling or phonons, as the bare bands' conductivity masses, averaged over each edge's carriers at 300 K", "program": "The DFT code and BoltzTraP2 26.3.1", "known_error": "In our tests against HSE06 with spin–orbit coupling, r²SCAN's mean masses were 8% off for the electrons of 12 semiconductors and 13% off for the holes of nine, which were mostly too light."}, "notes": ["A carrier's mass is the harmonic mean over directions.", "The distance to the next band is the least at one k-point, among the states within 0.1 eV of the edge.", "The remaining notes are on the crystal's structure and ground state.", "The gap in r²SCAN is typically 20 to 30% too narrow, by our tests."], "values": {"electron_mass_mₑ": 0.68, "electron_masses_by_direction_mₑ": {"in the ab plane": 0.84, "along c": 0.49}, "electron_density_of_states_mass_mₑ": 0.68, "effective_density_of_conduction_states_at_300_K_per_cm3": 1.4e+19, "conduction_bottom_at": "Γ", "distance_to_the_next_conduction_band_eV": 0.3, "hole_mass_mₑ": 1.1, "hole_masses_by_direction_mₑ": {"in the ab plane": 1.4, "along c": 0.77}, "hole_density_of_states_mass_mₑ": 1.3, "effective_density_of_valence_states_at_300_K_per_cm3": 3.6e+19, "valence_top_at": "Γ", "distance_to_the_next_valence_band_eV": 0.31}, "structure": {"cell": {"a": 6.157, "c": 8.455}, "sites": [["Na", "2a", 0, 0, 0], ["Na", "2c", 0, 0.5, 0.25], ["Be", "2b", 0, 0, 0.5], ["Si", "2d", 0, 0.5, 0.75], ["S", "8g", 0.1654, 0.254, 0.6192]], "relaxed_in": "r²SCAN", "starting_structure": "a calculated one from the Alexandria database"}, "ground_state": {"method": "r²SCAN", "program": "dft", "energy_above_hull_meV_per_atom": 28, "magnetic_order": "none"}, "run_times": {"this_property": ["r²SCAN single point with band energies, 2 runs (8 atoms, 4×4×4 k-mesh): 8 s (bands at 21 k-points) and 12 s (bands at 52 k-points) on 4 vCPUs (Intel Xeon).", "r²SCAN single point with band energies, 4 runs (8 atoms, 4×4×4 k-mesh): from 6 s (bands at 320 k-points) to 13 s (bands at 259 k-points) on 16 vCPUs, summing to 36 s.", "BoltzTraP2, band interpolation and Boltzmann transport (8 atoms, 4 bands, 587 irreducible k-points): 25 s on 4 vCPUs (AMD EPYC).", "Together these used 13 vCPU-minutes."]}}